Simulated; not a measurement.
{"formula": "SrRuO3", "space_group": "Pm-3m", "property": "lattice thermal conductivity", "of": {"temperature_K": 300}, "method": {"name": "harmonic phonons by finite displacements in r²SCAN", "program": "Our DFT code for the forces and phonopy 4.13 for the interpolation, with our own scripts for the force constants and sums", "known_error": "In our tests of r²SCAN, 11 of 136 crystals with a measured structure had an imaginary mode, and in 7 crystals whose lowest mode was at 20i to 73i cm⁻¹, VASP's lay within 9 cm⁻¹ of it."}, "notes": ["The electrons are smeared by 0.15 eV, which weakens any anomaly that comes from the Fermi surface.", "The k-points can move a metal's low modes far: in our tests a denser mesh raised one by half in one metal, and made a large imaginary one real in another.", "The spectrum is that of this magnetic state, and weak moments that the real metal lacks could hide an instability.", "The remaining notes are on the crystal's structure and ground state.", "A real form can lie above another if it is made at high pressure or temperature. DFT can also misrank two forms, as r²SCAN puts rutile above anatase, and hcp Co above bcc.", "Without a U, r²SCAN can turn an insulating oxide or halide with moments into a metal.", "r²SCAN can give a metal moments that are too large, or that the real one lacks, and can choose the wrong order."], "caution": "Some of these results are doubtful; see the notes after them.", "values": {"conductivity_W_per_m_K": null}, "structure": {"cell": {"a": 3.938}, "sites": [["Sr", "1a", 0, 0, 0], ["Ru", "1b", 0.5, 0.5, 0.5], ["O", "3c", 0, 0.5, 0.5]], "relaxed_in": "r²SCAN", "starting_structure": "a calculated one from the Materials Project"}, "ground_state": {"method": "r²SCAN", "program": "our DFT code", "energy_above_hull_meV_per_atom": 26, "magnetic_order": "ferromagnetic"}, "notes_on_the_results": {"notes": ["No conductivity was calculated, since the Boltzmann equation needs every phonon to be real.", "The imaginary modes weren't calculated again with more k-points, although too few can make one where the bands are steep.", "There are imaginary modes at 2 of the 5 wavevectors that were calculated. The lowest calculated mode is 178i cm⁻¹ at R. It has 100% of its kinetic energy on O. O moves furthest. So in r²SCAN the crystal would distort at 0 K, but that functional can invent such a mode in a magnetic metal. In our test it gave a stable ferromagnet (hcp Co) a mode of about 250i cm⁻¹ in two codes, where PBEsol has a real one at 266 cm⁻¹.", "The remaining notes are on the crystal's structure and ground state.", "The crystal lies 26 meV per atom above another structure of this formula, one from the Materials Project in space group Pnma.", "The ground state leaves out spin–orbit coupling, which is strong on Ru, and can change or remove the moments, and with them the order and any gap."]}, "run_times": {"this_property": ["Our DFT code, r²SCAN single point (5 atoms, 2,000 k-points, spin-polarised): 12 s on 4 vCPUs (AMD EPYC).", "Our DFT code, r²SCAN single point, 11 runs (spin-polarised): from 30 s (5 atoms, 2,000 k-points) to 1.8 min (20 atoms, 500 k-points) on 16 vCPUs (AMD EPYC), summing to 10 min.", "phonopy, phonon spectrum and thermal properties from given force constants (5 atoms): 1 s on 4 vCPUs (Intel Xeon).", "phonopy, phonon density of states from given force constants (5 atoms): 1 s on 4 vCPUs (Intel Xeon).", "Together these used 2.7 vCPU-hours."]}}